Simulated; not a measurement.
{"fragment": "Si3H8", "formula": "Si3H8", "covered_by": "CH3*, 6 in the cell, or 3.8 a nm²", "face": "PtSi(011)", "about": "Part of a network of reactions for the thermal atomic layer deposition of PtSi on itself. The slab was cut from the crystal at rev-vdW-DF2's lattice (a = 5.657, b = 3.626, c = 5.967 Å), and is 8.2 Å thick, with its lowest 50% of atoms held and Si outermost. In rev-vdW-DF2 it had the lowest surface energy of 37 endings of 9 low-index faces that aren't polar, each in its smallest cell, at chemical potentials midway between those of the film's equilibria with its two neighbouring solids. In rev-vdW-DF2's tests of this slab with Cl, CO and an adatom, a finer k-mesh than the energies' moved an energy of adsorption by up to 0.02 eV (1.4%), and more held layers by 0.11 eV (9.7%), where the percentages are of those energies' mean size.", "method": "Plane-wave PAW DFT in our DFT code. rev-vdW-DF2 made the structures and vibrations, from starts that learned potentials proposed, and r²SCAN+rVV10, optB88-vdW and RPBE are single points on those structures. optB88-vdW is close kin to rev-vdW-DF2, so their agreement shows little. RPBE has no dispersion, so it binds large fragments too weakly, to the slab and to each other. A star marks what is adsorbed. Energies are electronic, with no zero-point energy unless they say so. PET-MAD ran with D3 dispersion. The slab is Pt48Si48, with its lowest 48 atoms held, in a cell of 1.58 nm² by 27.5 Å, with a dipole correction. Its k-mesh is 2×2 shifted for structures and 2×2 shifted for energies, which are extrapolated from a Gaussian smearing of 0.2 eV. Each energy had a search for lower electronic states. rev-vdW-DF2's also tested for a magnet, and the other methods have spin only where it found one. In a bond or a structure the slab's atoms are marked (s) and the layer's (l), and z is from the slab's highest atom under the layer alone. Atoms count as bonded within 1.22 times the sum of their covalent radii plus 0.1 Å, and hollows of different stacking aren't told apart. Wavenumbers are with the slab held still, so by the reduced mass the stretch of a bond to one of its atoms is too low, by up to about half where that atom is much the lighter. The layer is held still too, so the stretch of a heavy atom's bond to one of its light atoms can be several times too low. The layer's copies are spectators, and whatever the equation names is added to them. Every structure has that same count, which stay whole on the slab but are arranged anew, and its energy is taken against the layer alone, as its own search arranged it, which needn't be the lowest way. What is added can squeeze the spectators into the rest of a small cell, which can cost more than on a wide face at this coverage. Only a metal atom that is added, bare or in a complex, may bond to spectators, and not if one of its ligands is their like. Any other bond to one counts as another species, and so as another step. Whether such a layer would form, or last at a process's temperature, isn't tested here.", "the_layer_alone_in_rev-vdW-DF2": {"copies_by_their_bonds": {"C to 1 Si": 6}}, "known_errors": ["Against 9 binding energies of H, O and small molecules on Ru, Rh and Ir, derived from measurements, the mean absolute error was 0.33 eV (29% of the mean size) in rev-vdW-DF2, 0.49 (43%) in r²SCAN+rVV10, 0.33 (29%) in optB88-vdW and 0.29 (25%) in RPBE. In rev-vdW-DF2, all of them were too strong. RPBE's error is mostly that of NH₃ and two alkanes, which it binds too weakly or not at all. In rev-vdW-DF2, 7 differences between them of over 0.2 eV (0.61 on average) were 25% off, and 100% had the right sign. So rev-vdW-DF2 missed our pass mark (0.2 eV and 25%, with differences under 50% off and 85% right in sign). Trends between faces are barely tested. No measured case had a halogen, a precursor or a large ligand, or was on Mo or a compound.", "That check is of clean faces. Among spectators only two values were checked, water's binding among O on Ru and CO's barrier to burning among O on Rh (with 0.44 of a layer, against the measured 0.5), and the mean absolute error was 0.18 eV (20% of the mean size) in rev-vdW-DF2, 0.33 (37%) in r²SCAN+rVV10, 0.18 (21%) in optB88-vdW and 0.27 (30%) in RPBE. These are too few for a pass.", "A lower arrangement may exist. A fragment that is no step's reactant has seldom had such a start.", "Of 161 random states and tops on covered faces, a search twice as long from another seed found one lower by over 0.1 eV for 29 (18%), by 1.12 eV at most, and only a higher one for 25. It found one for 1 of the 2 that had none.", "In 14 random cases with no spin in the narrower cells, VASP's r²SCAN+rVV10 gave the saddles' heights over their two ends within 0.008 eV of this program's on average (1.0% of their mean size), and 0.04 eV at worst."], "search": "The learned potential PET-MAD relaxed 56 starts, and then 32 changes to the lowest. The starts brought the free molecule down onto the layer or into a hole in it, or took its poses from the clean face, so a lower form may lie behind a barrier. Another learned potential relaxed the lowest again. DFT relaxed 5 of the proposed structures.", "reaction": "Si3H8(g) → Si3H8*", "its_energy_eV": {"covered": {"rev-vdW-DF2": -0.53, "r²SCAN+rVV10": -0.55, "optB88-vdW": -0.68, "RPBE": 0.33, "range": "1.01 eV, 193% of their mean size (0.15 eV without RPBE)", "signs": "differ, but only by RPBE's"}, "clean": {"rev-vdW-DF2": -0.48, "r²SCAN+rVV10": -0.51, "optB88-vdW": -0.59, "RPBE": 0.3}}, "rise_from_the_clean_face_eV": {"rev-vdW-DF2": -0.05, "r²SCAN+rVV10": -0.03, "optB88-vdW": -0.09, "RPBE": 0.03, "range": "0.12 eV, of values near zero (0.06 eV without RPBE)", "signs": "too near zero to tell"}, "in_rev-vdW-DF2": {"bonded": "it lies clear of the slab", "bonded_on_the_clean_face": "no bond to the slab", "bonds_to_the_slab_Å": "none, and the nearest contact is 3.20 Å", "own_bonds_Å": {"Si1–H2": 1.5, "Si1–H3": 1.49, "Si1–H4": 1.5, "Si1–Si5": 2.35, "Si5–H6": 1.5, "Si5–H7": 1.5, "Si5–Si8": 2.35, "Si8–H9": 1.5, "Si8–H10": 1.5, "Si8–H11": 1.5}, "bader_charge_e": -0.04, "bader_charges_e": {"Si1": 1.94, "Si5": 1.29, "Si8": 1.91}, "work_function_eV": {"the_layer_alone": 4.23, "with_it": 4.31}, "wavenumbers_cm-1": "33 40 49 53 65 86 109 140 147 315 373 405 419 448 542 566 669 684 834 849 891 896 911 917 921 2105 2125 2126 2132 2138 2148 2149 2157", "to_the_nearest_spectators_Å": ["H9–H(l) 2.38", "H7–H(l) 2.67", "H3–H(l) 3.01"], "structure_Å": "Si1 0.00 0.00 3.19; H2 1.05 -1.06 3.06; H3 -0.96 -0.13 2.05; H4 -0.74 -0.23 4.47; Si5 0.99 2.13 3.28; H6 2.12 2.06 4.26; H7 1.56 2.54 1.95; Si8 -0.52 3.72 4.12; H9 -1.71 3.90 3.23; H10 -0.99 3.28 5.46; H11 0.15 5.05 4.27; H(l) -3.04 2.21 2.23; H(l) 3.66 4.18 2.04; H(l) -3.08 -2.26 2.01"}, "run_times": ["a search for a fragment's layers with the learned potential PET-MAD (176 atoms): 6,573 s on 16 vCPUs (AMD EPYC).", "anneals by molecular dynamics, and relaxations with a learned potential, and not DFT (120 atoms): 118 s on one shared H100.", "relaxations with a learned potential, and not DFT, 2 runs (120 to 131 atoms): 1 to 2 s each on one shared H100.", "rev-vdW-DF2 relaxation of a slab in our DFT code, 9 runs (120 to 131 atoms): 216 to 951 s each on 16 vCPUs (AMD EPYC, Intel Xeon).", "rev-vdW-DF2 single point on a slab in our DFT code, with a search for lower electronic states, 4 runs (120 to 131 atoms): 54 to 1,012 s each on 16 vCPUs (AMD EPYC, Intel Xeon).", "a search for a fragment's poses with the learned potential PET-MAD (107 atoms): 632 s on 16 vCPUs (AMD EPYC).", "a search for a fragment's poses among spectators with the learned potential PET-MAD (131 atoms): 441 s on 16 vCPUs (Intel Xeon).", "r²SCAN+rVV10 single point on a slab in our DFT code, with a search for lower electronic states, 2 runs (120 to 131 atoms): 208 to 210 s each on 16 vCPUs (AMD EPYC).", "optB88-vdW single point on a slab in our DFT code, with a search for lower electronic states, 2 runs (120 to 131 atoms): 46 to 77 s each on 16 vCPUs (AMD EPYC, Intel Xeon).", "RPBE single point on a slab in our DFT code, with a search for lower electronic states, 2 runs (120 to 131 atoms): 38 to 47 s each on 16 vCPUs (AMD EPYC).", "rev-vdW-DF2 force constants of an adsorbate by finite differences in our DFT code, 2 runs (131 atoms): 641 to 770 s each on 16 vCPUs (AMD EPYC)."]}